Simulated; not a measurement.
{"formula": "RuAs2", "space_group": "Pnnm", "property": "relaxed structure and ground state", "method": {"name": "r²SCAN+D4", "program": "dft", "in_general": "The crystal is relaxed with density functional theory in a plane-wave PAW code, using r²SCAN+D4, with spin. That is r²SCAN, a meta-GGA functional, with the D4 correction for dispersion forces. DFT starts from a learned potential's guess (PET-MAD or PET-OMat) where that lies near the starting structure, and from the starting structure too where the guess goes far. A few collinear magnetic orders are tried wherever a moment survives, and the relaxation keeps the starting symmetry unless such an order lowers it. All this is at 0 K, for perfectly ordered crystals, without zero-point energy, spin–orbit coupling or a Hubbard U. D4 adds an attraction between pairs of atoms, whose strength goes by their elements, their numbers of neighbours and their estimated charges, and a term for triples. For many elements the pairs' strength can change abruptly with the number of neighbours, which put steps of up to 40 meV per atom in the energies of their measured crystals as we scaled the cells. Such steps turned up with Be, Na, Mg, K, Ca, Cr, Mn, Fe, Co, Ni, Rb, Sr, Tc, Ru, Pd, In, Sn, Cs, Ba, Eu, Re, Os, Tl and Pb, though seldom with some of them. Smaller ones, of up to about 7 meV per atom, also turned up with some of the other elements, most often Mo and W."}, "notes": ["The dispersion term of r²SCAN+D4 can change abruptly with an atom's number of neighbours. As we scaled measured crystals' cells, this put steps of up to 19 meV per atom in the energies of some with Ru. We didn't check this crystal or its elements' references for such a step. One could make its cell and energy wrong."], "structure": {"cell": {"a": 5.422, "b": 6.185, "c": 2.988}, "sites": [["Ru", "2a", 0, 0, 0], ["As", "4g", 0.1705, 0.3667, 0]], "relaxed_in": "r²SCAN+D4", "starting_structure": "a measured one from the Crystallography Open Database", "before_relaxation": {"space_group": "Pnnm", "cell": {"a": 5.428, "b": 6.183, "c": 2.968}, "sites": [["Ru", "2a", 0, 0, 0], ["As", "4g", 0.17, 0.3666, 0]]}}, "values": {"volume_Å3_per_atom": 16.7, "density_g_per_cm3": 8.31, "formation_energy_eV_per_atom": -0.479, "band_gap_eV": 0.57, "least_direct_gap_eV": 0.96, "magnetic_order": "none"}, "measured": ["Measured at an unlisted temperature: a = 5.428 Å, b = 6.183 Å and c = 2.968 Å (Acta Chemica Scandinavica A 31, 253, 1977; COD 9009914). The relaxed volume is 0.6% larger. In the measured cell, the relaxed fractional coordinates put every atom within 0.01 Å of its measured place."], "notes_on_the_results": {"notes": ["Relaxed RuAs₂: space group Pnnm, 6 atoms in the primitive cell, 16.70 Å³ per atom, 8.31 g/cm³", "Neighbours: Ru has 6 As (2 at 2.45 and 4 at 2.47 Å) and 2 Ru at 2.99 Å [RuAs₆ octahedron, angles 74 to 106°]. As has 3 Ru (1 at 2.45 and 2 at 2.47 Å) and 1 As at 2.48 Å.", "Formation energy: −0.479 eV per atom, from hcp Ru (space group P6_3/mmc) and grey As (space group R-3m).", "Magnetism: no moments survive from a start with parallel spins.", "Band gap (r²SCAN+D4): 0.57 eV, indirect, from a point near k = (0.5, 0.5, 0.16) to a point near k = (0, 0, 0.25). The least direct gap is 0.96 eV, at a point near k = (0, 0.24, 0.25). Here k is in the reciprocal axes of the conventional cell."]}, "run_times": {"this_calculation": ["r²SCAN+D4 single point, 3 runs (6 atoms): from 5 s (90 k-points, spin-polarised) to 7 s (480 k-points) on 4 vCPUs (AMD EPYC), summing to 18 s.", "r²SCAN+D4 relaxation (6 atoms, 168 k-points, 6 steps): 16 s on 4 vCPUs (AMD EPYC).", "r²SCAN+D4 single point with band energies, 4 runs (6 atoms, 224 k-points): from 4 s (bands at 10 k-points) to 9 s (bands at 228 k-points) on 4 vCPUs (AMD EPYC), summing to 23 s.", "Together these used 3.8 vCPU-minutes."]}}